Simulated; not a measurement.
{"formula": "GaPoBr", "space_group": "P2_1/c", "property": "point defect", "of": {"defect": "interstitial Ga"}, "method": {"name": "r²SCAN+rVV10 supercell at one k-point, searched from several starting structures in PBEsol, corrected for its size, and set against HSE06's band edges", "program": "VASP 6.6.1, with our DFT code for the band edges and the permittivity, and pydefect 0.10.1 for the correction", "known_error": "This sort of defect wasn't checked systematically, but donors' levels deeper than 0.1 eV were 0.4 eV from measured ones on average, and anion vacancies' 0.6 eV; formation energies were 0.5 eV off for Schottky and Frenkel pairs, nearly all in halides, and a like calculation of neutral oxygen vacancies was 0.8 eV off."}, "notes": ["Charges from +3 to +1 were calculated, in a supercell of 48 atoms whose images lie 11.0 Å apart. There, at one mean-value k-point, away from Γ, VASP relaxed nine defect structures with PBEsol, and then, with r²SCAN+rVV10, the best at each charge that the defect held. A relaxation stops, often at its first step in the second functional, once it is predicted to gain under 4 meV more in the first or 8 meV in the second, and that gain is counted. One that runs out of steps may have up to 50 meV left. The size correction (after Kumagai and Oba) uses a static permittivity of 6.0 to 12.3 by axis.", "Only its likeliest places were calculated, so a lower one may have been missed. Only the nearest neighbours are listed, so longer bonds may be left out.", "The remaining notes are on the crystal's structure and ground state.", "Nearly all the compounds of Po from which the hull is built are copies of like elements' compounds, so a missing competing phase is likelier than usual.", "Without spin–orbit coupling, the gap in r²SCAN+rVV10 of a compound of Pb, Bi or Po can be far wider than the real one, as it is in PbTe and Bi₂Te₃.", "With spin–orbit coupling a gap in r²SCAN+rVV10 is usually too narrow, so it needn't be nearer the real one than the gap without."], "caution": "Some of these results are doubtful; see the notes after them.", "structure": {"cell": {"a": 7.424, "b": 7.317, "c": 8.154, "beta": 117.71}, "sites": [["Ga", "4e", 0.0341, 0.1999, 0.3983], ["Po", "4e", 0.2063, 0.6379, 0.9322], ["Br", "4e", 0.3195, 0.1153, 0.0833]], "relaxed_in": "r²SCAN+rVV10", "starting_structure": "a guess, made by putting other elements into another crystal's structure, with its cell estimated from like compounds, by learned potentials and a fit to DFT's volumes"}, "values": {"stable_charges": null, "transition_levels": null, "formation_energy_with_fermi_level_at_valence_band_top_eV": null, "formation_energy_with_fermi_level_in_mid_gap_eV": null}, "ground_state": {"method": "r²SCAN+rVV10", "program": "our DFT code", "energy_above_hull_meV_per_atom": 20, "magnetic_order": "none"}, "notes_on_the_results": {"notes": ["The band edges are HSE06's, by our DFT code, 2.2 eV apart. Aligned by the mean electrostatic potential, HSE06's valence-band top lies 0.22 eV below r²SCAN+rVV10's, and its conduction-band bottom 0.18 eV above r²SCAN+rVV10's, whose gap is 1.79 eV with the supercell's settings. These values leave out spin–orbit coupling, which narrows the ground state's gap by 0.56 eV. Unless it is said below, a deep level stays put while those edges move, so its depth changes by that edge's shift.", "The defect's levels aren't settled, since at a charge of +3 the whole cell rearranged. Started from the same rearrangement, the perfect supercell gains nothing that matters in PBEsol, so the rearrangement is the defect's own, and reaches too far for this cell.", "The study goes on without counting those runs of the defect, so none of the numbers below is settled. As the Fermi level rises through the gap, the defect's charge goes from +1 to 0. (+1/0) is shallow: no deeper state of its electron was found, and a hydrogen-like model with a calculated band mass of 0.33 free-electron masses binds it by roughly 0.048 eV.", "At a charge of +1, it has 3 Br at 2.82 to 2.95 Å, 2 Po at 3.22 to 3.40 Å and 1 Ga at 3.41 Å.", "Formation energy, not settled: 1.30 eV with the Fermi level in mid-gap (0.20 eV at the valence-band top and 2.34 eV at the conduction-band bottom), under the conditions of growth that favour the defect most, with a chemical potential, counted from the element at 0 K, of −0.34 eV for Ga, in equilibrium with solid GaBr₃ from the Materials Project and solid Ga₃Po₃Br (structure by analogy). Under the conditions that favour it least, it costs 0.27 eV more.", "At a charge of +3 and +1 at least one starting structure didn't settle, or rearranged the whole cell, and is left out. No run was made at a charge of 0, so a deeper state there isn't ruled out. No run was made at a negative charge, since the search stops where PBEsol shows no level of the defect's own for more electrons, so such a state isn't ruled out.", "These further numbers aren't settled. Another state at a charge of +3 isn't counted, since the whole cell rearranged. If it is counted, then by r²SCAN+rVV10's own states, at +3, +2 and +1, (+3/+1) lies 0.59 eV above the valence-band top.", "The remaining notes are on the crystal's structure and ground state.", "The crystal lies 20 meV per atom above another structure of this formula, one built by analogy with a form of GaTeCl, in space group Pnnm."]}, "run_times": {"this_property": ["Our DFT code, r²SCAN single point (12 atoms, 30 k-points): 18 s on 4 vCPUs (Intel Xeon).", "Our DFT code, r²SCAN single point (12 atoms, 5×5×5 k-mesh): 14 s on 16 vCPUs (Intel Xeon).", "Our DFT code, r²SCAN single point with band energies (12 atoms, 30 k-points, bands at 85 k-points): 25 s on 16 vCPUs (Intel Xeon).", "Our DFT code, r²SCAN single point with band energies, 3 runs (12 atoms): from 23 s (30 k-points, bands at 10 k-points) to 44 s (48 k-points, bands at 4 k-points) on 4 vCPUs (Intel Xeon), summing to 1.7 min.", "Our DFT code, HSE06 single point with band energies (12 atoms, 30 k-points, bands at 2 k-points): 3.3 min on 16 vCPUs (Intel Xeon).", "Our DFT code, r²SCAN DFPT Γ-point phonons, permittivity and Born charges with their ground state (12 atoms, 36 k-points, 360-point k-mesh for the field's response in a reduced basis): 26 min on 16 vCPUs (Intel Xeon).", "pydefect, finite-size charge corrections, 13 runs: 2 to 3 s each on 4 vCPUs, summing to 31 s.", "Its runs, timed or not, include those on the perfect crystal, and any on an element, but not those behind its hull of competing phases."]}}